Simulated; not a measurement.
{"property": "capture of carriers at a defect's level", "host": "wurtzite AlN", "formula": "AlN", "space_group": "P6_3mc", "defect": "Re on a site of Al", "symbol": "Re_Al", "level": "(+3/+2)", "series": ["Capture at the levels of Re_Al in wurtzite AlN", "Capture at the (+3/+2) level of Re_Al in wurtzite AlN, alone and with a neighbouring defect", "Capture at the (+3/+2) level of defects on a site of Al in wurtzite AlN", "Capture at the (+3/+2) level of Re on a cation's site, in several hosts"], "method": "Every value is calculated by DFT, and not measured, in our plane-wave PAW DFT code. Each is under its method's name: the screened hybrid HSE06; DD-r²SCAN, which is r²SCAN with a share of 1/ε∞ = 0.236 of unscreened exact exchange; the middle-range hybrid HISS; or plain r²SCAN, whose gap is too narrow. The cell has 160 sites, on r²SCAN's lattice, with one mean-value k-point and smooth cutoffs centred on 480 eV (HSE06 and HISS) and 510 eV (DD-r²SCAN and r²SCAN). Each charge's start came from a search of many sites, shapes and spins in r²SCAN and HSE06. HSE06 relaxed those starts. To find two states that a downhill path joins, one charge's structure is then given the other charge and relaxed. Each method relaxed both states at those spins, and followed each along the line through the minima, with closed shells kept unpolarised. Lower electronic states were searched for at both minima's structures, and not at the other points. The points take a looser SCF tolerance than the default, which moved a test's energy by under 0.2 meV. Where the carrier leaves its orbital on the defect, the difference of the two curves is extended as a straight line. Levels have Kumagai and Oba's correction (Phys. Rev. B 89, 195205), and count from that method's own band edges. The ions beyond the cell are added, as a second vibration that a point charge displaces, to the relaxation energies, Huang–Rhys factors, light, barriers and cross-sections. Cross-sections follow Alkauskas, Yan and Van de Walle (Phys. Rev. B 90, 075202), on each method's anharmonic curves. All take HSE06's electron–phonon coupling with the bands within 26 meV of the edge, uncorrected for the cell's charge, and a point charge's Sommerfeld factor at HSE06's harmonic mean mass. That analysis is by our own code. There is no spin–orbit coupling, dispersion term, vibrational entropy or narrowing of the gap by vibrations.", "lab_check": {"result": "This kind missed most of the marks that were set before it was compared with measurements. Only its levels passed. The figures are HSE06's, mostly for Si, Ge and GaN, and no gate oxide or silicon nitride was checked.", "levels": "Passed in HSE06 and DD-r²SCAN, and missed in the other two. 55 of 57 were found, and missed by 0.13 eV on average (10% of the gap), and by up to 0.67. DD-r²SCAN's missed by 0.13, HISS's by 0.18 and r²SCAN's by 0.28. Differences within a host missed by 0.14 eV, which is 90% of their mean size, though those over 0.2 eV had the right sign in 93% of pairs. The only three in oxides (Ga₂O₃ and ZnO) were all about 0.4 eV too shallow (34 to 71% of their depth). HSE06's gaps of GaN and AlN are 8% too narrow, and the other hybrids' 5 to 16% too wide. Oxides' gaps may be further off.", "relaxation_energies": "Missed. 20 were too large by 0.17 eV on average (53% of the measured mean), as an offset and not a factor, and the other hybrids' were larger still. In GaN about 0.07 eV of that comes from how the measured ones are defined. Changes within a host were good to 28%, and those over 0.1 eV had the right sign in 96% of pairs. Ten phonon energies were 37% too low, largely as they leave out the ions beyond the cell.", "light": "Missed. All 16 energies were too low, by 0.45 eV on average (17%; DD-r²SCAN's missed by 12% and HISS's by 11%) and by up to 1.3 in ZnO, though changes over 0.2 eV within a host all had the right sign. Ten widths in GaN were within 11% on average, but their order was unreliable.", "cross_sections": "Missed badly. 30 of 44 got a value. The 16 that release under three times their relaxation energy were off by a median factor of 10, and by up to 10⁵. The other 14 were off by a median factor of about 6,000, and by up to 10¹⁰ or more, nearly all too low, as were all 7 at attractive centres.", "barriers": "Missed. The cross-sections' own had a value for only 11, which missed by 0.02 eV on average, or as much as their size. Of the 16 classical barriers on the curves, 8 were under 0.1 eV, and the rest were 0.12 to 2.3 eV. So a high barrier or a small cross-section here doesn't show that the real capture is slow."}, "known_error": "A random sample, of 69 levels of 25 defects, was repeated in HSE06 in a cell about twice as large, at one k-point. In gaps over 2 eV the levels moved by 0.3% of the gap on average, the relaxation energies by 1.5% of their mean and the barriers by 5% of theirs. In narrower gaps those were 1.3%, 7% and 27%, the last mostly in a few cases. Cross-sections typically moved under twofold, but at worst by over 10⁵ (in Ge). By the later, fuller set of those repeats, about one in nine distances between the minima, and one in seven Huang–Rhys factors, moved by 10% or more. Searching 26 crossings in all coordinates changed their barriers by about 20% of their mean, and lowered 5 by over 0.1 eV. In a small cell, VASP's HSE06 repeated 172 sums of the two relaxation energies to 0.3% of their mean in the wider gaps, and to 0.5% in the narrower. In one more it ended in another electronic state, and was 55% higher. A barrier that rests on an extended curve is rough. Searching 47 defects again, with three times the random moves, found a state that was over 0.1 eV lower at 5 of their 154 stable charges (3%), all in oxides.", "definitions": "Q is the mass-weighted distance along the straight line from the higher charge's minimum (x = 0) to the lower's (x = 1). A charge's relaxation energy is its energy at the other's structure above its own minimum. Its phonon energy is from the cell's curvature along Q about that minimum, and its Huang–Rhys factor counts the phonons in its relaxation. A barrier on the curves is the least classical energy at which the two states meet, with the carrier at its band's edge. Tunnelling or a crossing off the line can make a real activation energy far lower, and a repulsive centre's field adds to it. Marcus's is (released − λ)²/4λ, for the mean relaxation energy λ, where the two are within twofold. A capture is inverted if it releases more than the final charge's relaxation energy. Light's energies are vertical ones, between the level and that band's edge. They're given where they lie in the gap and both charges keep the carrier on the defect, and don't show that it glows. A width is at half height, for a Gaussian. It takes one vibration along the line for all those in the cell, and so is narrower than they would give wherever soft and stiff ones both take part. A cross-section is for direct capture by many phonons alone, into one final structure, and is the coefficient over √(3kT/m), with the density-of-states mass. It leaves out capture through excited or hydrogen-like states, other vibrations, Auger capture and light, so a real one can be far larger. The carrier is taken to be in its band, though many oxides trap holes by themselves. A host's atom between the sites, with an empty site beside it, has sometimes just swung aside by about 1 Å, with its bonds whole. A small v is a vacancy.", "band_gap_eV": {"HSE06": 5.59, "DD-r²SCAN": 6.65, "HISS": 6.62, "r²SCAN": 4.91}, "level_above_valence_band_eV": {"HSE06": 0.59, "DD-r²SCAN": 0.89, "HISS": 0.82, "r²SCAN": 0.15}, "distance_between_the_minima_u½Å": {"HSE06": 1.26, "DD-r²SCAN": 1.15, "HISS": 1.31, "r²SCAN": 1.05}, "longest_move_of_an_atom_Å": {"HSE06": 0.08, "DD-r²SCAN": 0.08, "HISS": 0.08, "r²SCAN": 0.07}, "part_of_each_relaxation_energy_from_ions_beyond_the_cell_eV": 0.2, "states": [{"charge": 3, "net_spin_μB": 1, "structure_in_HSE06": "One Re lies on a 4-fold site of Al, with 4 N at 1.84 to 1.88 Å.", "relaxation_energy_eV": {"HSE06": 0.74, "DD-r²SCAN": 0.78, "HISS": 0.83, "r²SCAN": 0.66}, "phonon_energy_meV": {"HSE06": 55, "DD-r²SCAN": 61, "HISS": 57, "r²SCAN": 60}, "Huang_Rhys_factor": {"HSE06": 12.0, "DD-r²SCAN": 11.0, "HISS": 13.0, "r²SCAN": 9.4}}, {"charge": 2, "net_spin_μB": 2, "structure_in_HSE06": "One Re lies on a 4-fold site of Al, with 4 N at 1.90 to 1.97 Å.", "relaxation_energy_eV": {"HSE06": 0.77, "DD-r²SCAN": 0.81, "HISS": 0.85, "r²SCAN": 0.7}, "phonon_energy_meV": {"HSE06": 54, "DD-r²SCAN": 61, "HISS": 56, "r²SCAN": 61}, "Huang_Rhys_factor": {"HSE06": 12.0, "DD-r²SCAN": 12.0, "HISS": 13.0, "r²SCAN": 9.9}}], "electron_capture": {"reaction": "Re_Al(+3) + e⁻ → Re_Al(+2)", "centre": "attractive", "energy_released_eV": {"HSE06": 5.0, "DD-r²SCAN": 5.75, "HISS": 5.8, "r²SCAN": 4.75}, "barrier_on_the_curves_eV": {"HSE06": "over 2.5", "DD-r²SCAN": "over 2.5", "HISS": "over 2.5", "r²SCAN": "over 2.5"}, "Marcus's_barrier_eV": {"HSE06": "over 2.5", "DD-r²SCAN": "over 2.5", "HISS": "over 2.5", "r²SCAN": "over 2.5"}, "emitted_light_eV": {"HSE06": 4.23, "DD-r²SCAN": 4.95, "HISS": 4.94, "r²SCAN": 4.05}, "its_width_at_0_K_eV": {"HSE06": 0.55, "DD-r²SCAN": 0.58, "HISS": 0.58, "r²SCAN": 0.55}, "absorbed_light_that_frees_the_carrier_eV": {"DD-r²SCAN": 6.53}, "doubts_on_the_cross_section": "In HSE06 the capture releases over three times its relaxation energy, where one vibration gives far too little, and other routes usually take over. The coupling is that of one of several orbitals of nearly the same energy, so the carrier's own may differ. An attractive centre often captures much faster through its hydrogen-like states.", "direct_multiphonon_cross_section_at_300_K_cm²": {"HSE06": "under 1e-24", "DD-r²SCAN": "under 1e-24", "HISS": "under 1e-24", "r²SCAN": "under 1e-24"}, "in_HSE06": {"coupling_eV_per_u½Å": 0.0015, "coupling_taken_at": "Re_Al(+2)", "Sommerfeld_factor_at_300_K": 33.0}}, "hole_capture": {"reaction": "Re_Al(+2) + h⁺ → Re_Al(+3)", "centre": "repulsive", "energy_released_eV": {"HSE06": 0.59, "DD-r²SCAN": 0.89, "HISS": 0.82, "r²SCAN": 0.15}, "barrier_rests_on_an_extended_curve_in": "DD-r²SCAN", "barrier_on_the_curves_eV": {"HSE06": 0.01, "DD-r²SCAN": 0.0, "HISS": 0.0}, "Marcus's_barrier_eV": {"HSE06": 0.01, "DD-r²SCAN": 0.0, "HISS": 0.0, "r²SCAN": 0.1}, "emitted_light_eV": {"DD-r²SCAN": 0.12}, "absorbed_light_that_frees_the_carrier_eV": {"HSE06": 1.36, "DD-r²SCAN": 1.7, "HISS": 1.67, "r²SCAN": 0.85}, "doubts_on_the_cross_section": "The coupling along the line is very weak, as it is where symmetry forbids it, so other vibrations, or a band just past the edge, may carry the capture. A point charge overstates the repulsion of so heavy or weakly screened a carrier.", "direct_multiphonon_cross_section_at_300_K_cm²": {"HSE06": 2.2e-24, "DD-r²SCAN": 2.2e-24, "HISS": 2.9e-24, "r²SCAN": "under 1e-24"}, "its_range_among_the_hybrids_in_decades": 0.1, "in_HSE06": {"coupling_eV_per_u½Å": 0.0004, "coupling_taken_at": "Re_Al(+3)", "Sommerfeld_factor_at_300_K": 4.3e-06, "coefficient_at_300_K_cm³_per_s": 2e-17, "cross_section_cm²": {"150 K": "under 1e-24", "450 K": 1.1e-23}, "its_activation_energy_near_300_K_eV": 0.12}}, "agreement_between_methods": {"the_level_lies": {"in the gap's lower half": "HSE06, DD-r²SCAN, HISS and r²SCAN"}, "the_lower_barrier_on_the_curves_is": {"the hole's": "HSE06, DD-r²SCAN, HISS and r²SCAN"}, "the_electron's_capture_is": {"inverted": "HSE06, DD-r²SCAN, HISS and r²SCAN"}, "the_hole's_capture_is": {"not inverted": "HSE06, HISS and r²SCAN", "inverted": "DD-r²SCAN"}, "range_of_λ_among_the_hybrids_as_percent_of_its_mean": 11}, "atoms_in_HSE06": {"orbital_that_takes_the_carrier": "By Löwdin's projections at x = 0.5 and one k-point, which can make like atoms differ, it has 55% on Re1 (mostly d), 8% on N1 (mostly p), 8% on N2 (mostly p) and 8% on N4 (mostly p), and 1% on the half of the atoms that is furthest from the defect.", "bonds_and_near_distances_that_change_most_Å_from_+3_to_+2": ["Al1–N1 2.059 → 1.970", "N4–Re1 1.884 → 1.971", "Al2–N2 2.051 → 1.970", "Al4–N2 2.024 → 1.953", "Al3–N1 2.021 → 1.953", "N1–Re1 1.843 → 1.905"], "columns": "atom | place at x = 0, in Å from the defect's middle | move to x = 1, in Å | moments at x = 0 and 1, in μB | Bader charges likewise", "nearest_atoms": ["Re1 | 0.00 0.00 0.00 | 0.00 -0.03 -0.05 | 0.65 1.36 | 2.25 2.02", "N1 | 1.57 0.84 -0.48 | 0.03 0.06 -0.03 | 0.03 0.09 | -1.87 -2.00", "N2 | -1.57 0.84 -0.48 | -0.03 0.06 -0.03 | 0.04 0.09 | -1.87 -2.00", "N3 | -0.01 -1.80 -0.53 | 0.00 -0.08 0.02 | 0.07 0.09 | -1.90 -2.00", "N4 | 0.00 -0.02 1.88 | 0.00 0.00 0.03 | 0.07 0.11 | -1.90 -2.04", "Al1 | 1.58 0.89 -2.53 | 0.01 0.01 0.06 | 0.01 0.02 | 2.48 2.48", "Al2 | -1.59 0.89 -2.53 | -0.01 0.01 0.06 | 0.01 0.02 | 2.48 2.48", "Al3 | 1.57 2.77 0.12 | 0.00 -0.03 0.00 | 0.01 0.01 | 2.48 2.48", "Al4 | -1.57 2.77 0.12 | 0.00 -0.02 0.00 | 0.00 0.01 | 2.48 2.48"]}, "curves_in_HSE06": {"columns": "x | Q in u½Å | the cell's energy in eV above its own minimum, of Re_Al(+3) | of Re_Al(+2). Brackets mark a point that the curve leaves out, as one charge's electrons are changing their state there or before it, and a dash one that wasn't obtained.", "points": ["-2.07 | -2.60 | 2.609 | 5.395", "-1.53 | -1.93 | 1.408 | 3.669", "-1.02 | -1.28 | 0.607 | 2.318", "-0.50 | -0.63 | 0.145 | 1.280", "0.00 | 0.00 | 0.000 | 0.566", "0.25 | 0.31 | 0.035 | 0.318", "0.50 | 0.63 | 0.139 | 0.141", "0.75 | 0.94 | 0.309 | 0.035", "1.00 | 1.26 | 0.543 | 0.000", "1.50 | 1.89 | (1.116) | 0.139", "2.03 | 2.56 | – | 0.599", "2.58 | 3.25 | – | 1.400", "3.16 | 3.97 | – | 2.601"]}, "host_crystal": {"primitive_cell_Å": ["3.1071 0.0000 0.0000", "-1.5536 2.6908 0.0000", "0.0000 0.0000 4.9789"], "supercell_matrix": [[-4, 0, 0], [1, -2, 2], [2, 5, 0]], "nearest_image_Å": 12.4, "means_over_directions_in_r²SCAN": {"optical_permittivity": 4.24, "static_permittivity": 8.23, "mean_longitudinal_optical_phonon_meV": 113}, "masses_of_one_band_and_valley_in_HSE06": {"electron": {"density_of_states": 0.3, "harmonic_mean": 0.3}, "hole": {"density_of_states": 1.6, "harmonic_mean": 0.64}}}, "run_times": ["HSE06 relaxation and search for lower electronic states in our DFT code, 3 runs (160 atoms): 18 to 38 s each on one H100.", "HSE06 in our DFT code: both charges' relaxations, the points of both curves, and the searches for lower electronic states (160 atoms): 178 s on one H100.", "HSE06 relaxation of the perfect supercell, and band edges in the primitive cell, in our DFT code (160 atoms): 16 s on one H200.", "HSE06 electron–phonon couplings with the band edges in our DFT code (160 atoms): 111 s on one H100.", "DD-r²SCAN in our DFT code: both charges' relaxations, the points of both curves, and the searches for lower electronic states (160 atoms): 284 s on one H100.", "DD-r²SCAN relaxation of the perfect supercell, and band edges in the primitive cell, in our DFT code (160 atoms): 17 s on one H200.", "HISS in our DFT code: both charges' relaxations, the points of both curves, and the searches for lower electronic states (160 atoms): 236 s on one H100.", "HISS relaxation of the perfect supercell, and band edges in the primitive cell, in our DFT code (160 atoms): 34 s on one H200.", "r²SCAN in our DFT code: both charges' relaxations, the points of both curves, and the searches for lower electronic states (160 atoms): 596 s on 32 vCPUs (AMD EPYC 9755).", "r²SCAN relaxation of the perfect supercell, and band edges in the primitive cell, in our DFT code (160 atoms): 12 s on one H200."]}